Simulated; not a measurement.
{"formula": "Ca8Pd2Ag", "space_group": "Cm", "property": "Bader charges", "method": {"name": "r²SCAN, with Bader's analysis of the density", "program": "our DFT code", "known_error": "In our tests on over 100 crystals, our DFT code's and VASP's mean charges of an element differed by 0.01 e in the median, and by about 0.3 e at most, in perchlorates, where our DFT code's match a calculation with all the electrons."}, "notes": ["Sites are numbered by element in the order of the structure's list, and are given only where an element's atoms differ by 0.05 e or more.", "A Bader charge is not an oxidation state: in a salt it's usually smaller, and in an alloy it also counts how the atoms share the space.", "Our own script averages the atoms' charges, and gives any maximum of the density on a bond between two like atoms of a non-metal or metalloid to those atoms.", "Electrons between the atoms, as in an electride, count as an atom's unless the density has a maximum there."], "structure": {"cell": {"a": 8.94, "b": 13.245, "c": 6.136, "beta": 105.91}, "sites": [["Ca", "2a", 0, 0, 0], ["Ca", "2a", 0.2589, 0, 0.6082], ["Ca", "4b", 0.1257, 0.2712, 0.7991], ["Ca", "4b", 0.3304, 0.3673, 0.3882], ["Ca", "4b", 0.4251, 0.1336, 0.2032], ["Pd", "4b", 0.1305, 0.1867, 0.3067], ["Ag", "2a", 0.6279, 0, 0.9489]], "relaxed_in": "r²SCAN", "starting_structure": "a calculated one from the Alexandria database"}, "values": {"mean_charges_e": {"Ca": 1.08, "Pd": -3.07, "Ag": -2.47}, "charges_of_unlike_sites_e": {"Ca1": 1.17, "Ca2": 1.16, "Ca3": 1.17, "Ca4": 0.95, "Ca5": 1.03}, "mean_basin_volumes_Å3": {"Ca": 21.5, "Pd": 59.0, "Ag": 59.6}}, "ground_state": {"method": "r²SCAN", "program": "our DFT code", "energy_above_hull_meV_per_atom": 71, "magnetic_order": "none"}, "run_times": {"this_property": ["Our DFT code, r²SCAN single point with Bader charges (11 atoms, 270 k-points): 30 s on 16 vCPUs (Intel Xeon)."]}}